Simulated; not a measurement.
{"formula": "Zr12TaIn3", "space_group": "P4/mmm", "property": "plasma frequency and Fermi velocity", "method": {"name": "r²SCAN", "program": "The DFT code and BoltzTraP2 26.3.1", "known_error": "In our tests on 28 metals, its plasma frequencies missed the measured ones by 13% in the median and were mostly too high, most of all in the magnets Fe and FeSn, at 1.7 and 2.6 times the measured."}, "notes": ["BoltzTraP2 interpolated the bands from 960 irreducible k-points. The sums over the Fermi surface are at 300 K, without spin–orbit coupling. The plasma frequency is Drude's, unscreened. All electrons are taken to have one mean free path λ, which isn't calculated. Correlations that make electrons heavier are left out."], "structure": {"cell": {"a": 4.462, "c": 17.92}, "sites": [["Zr", "1a", 0, 0, 0], ["Zr", "1b", 0, 0, 0.5], ["Zr", "2g", 0, 0, 0.2524], ["Zr", "4i", 0, 0.5, 0.122], ["Zr", "4i", 0, 0.5, 0.3756], ["Ta", "1c", 0.5, 0.5, 0], ["In", "1d", 0.5, 0.5, 0.5], ["In", "2h", 0.5, 0.5, 0.2497]], "relaxed_in": "r²SCAN", "starting_structure": "a calculated one from the Alexandria database"}, "values": {"plasma_frequency_eV": 2.53, "rms_fermi_velocity_1e5_m_per_s": 2.53, "resistivity_times_mean_free_path_1e-16_ohm_m2": 20.6, "lowest_plasma_frequency_eV": 2.3, "highest_plasma_frequency_eV": 2.63, "resistivity_times_mean_free_path_along_best_axis_1e-16_ohm_m2": 18.4, "resistivity_times_mean_free_path_along_worst_axis_1e-16_ohm_m2": 27.1}, "ground_state": {"method": "r²SCAN", "program": "dft", "energy_above_hull_meV_per_atom": 49, "magnetic_order": "none"}, "notes_on_the_results": {"notes": ["The plasma frequency is 2.63 eV in the ab plane and 2.30 along c, with a root mean square of 2.53. On their own k-mesh, these sums have 0.85 states per eV and atom at the Fermi level.", "The resistivity times λ is 18.4 × 10⁻¹⁶ Ω m² in the ab plane and 27.1 along c, with a harmonic mean of 20.6."]}, "run_times": {"this_property": ["r²SCAN single point with band energies, 9 runs (16 atoms, 243 k-points): from 14 s (bands at 40 k-points) to 79 s (bands at 320 k-points) on 16 vCPUs, summing to 5.0 min.", "BoltzTraP2, band interpolation and Boltzmann transport, 5 runs (16 atoms, 14 bands): from 3 s (40 irreducible k-points) to 13 s (960 irreducible k-points) on 4 vCPUs (AMD EPYC), summing to 27 s.", "Together these used 82 vCPU-minutes."]}}